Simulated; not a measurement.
{"fragment": "Ni(tmeda)Cl2", "formula": "NiC6H16N2Cl2", "covered_by": "CH3*, 8 in the cell, or 5.2 a nm²", "abbreviations": {"tmeda": "tetramethylethylenediamine, C6H16N2"}, "face": "NiSi(111)", "about": "Part of a network of reactions for the thermal atomic layer deposition of NiSi on itself. The slab was cut from the crystal at rev-vdW-DF2's lattice (a = 5.156, b = 3.364, c = 5.600 Å), and is 8.2 Å thick, with its lowest 57% of atoms held and Ni and Si outermost. In rev-vdW-DF2 it had the lowest surface energy, by only 1 to 3%, of 39 endings of 9 low-index faces that aren't polar, each in its smallest cell, at chemical potentials midway between those of the film's equilibria with its two neighbouring solids. In rev-vdW-DF2's tests of this slab with Cl, CO and an adatom, a finer k-mesh than the energies' moved an energy of adsorption by up to 0.01 eV (0.8%), a wider cell (where the site was the same) by 0.009 eV (0.7%), and more held layers by 0.03 eV (2.3%), where the percentages are of those energies' mean size.", "method": "Plane-wave PAW DFT in our DFT code. rev-vdW-DF2 made the structures and vibrations, from starts that learned potentials proposed, and r²SCAN+rVV10, optB88-vdW and RPBE are single points on those structures. optB88-vdW is close kin to rev-vdW-DF2, so their agreement shows little. RPBE has no dispersion, so it binds large fragments too weakly, to the slab and to each other. A star marks what is adsorbed. Energies are electronic, with no zero-point energy unless they say so. PET-MAD ran with D3 dispersion. The slab is Ni56Si64, with its lowest 68 atoms held, in a cell of 1.54 nm² by 30 Å, with a dipole correction. Its k-mesh is 2×2 shifted for structures and 3×3 shifted for energies, which are extrapolated from a Gaussian smearing of 0.2 eV. Each energy had a search for lower electronic states. rev-vdW-DF2's also tested for a magnet, and the other methods have spin only where it found one. In a bond or a structure the slab's atoms are marked (s) and the layer's (l), and z is from the slab's highest atom under the layer alone. Atoms count as bonded within 1.22 times the sum of their covalent radii plus 0.1 Å, and hollows of different stacking aren't told apart. Wavenumbers are with the slab held still, so by the reduced mass the stretch of a bond to one of its atoms is too low, by up to about half where that atom is much the lighter. The layer is held still too, so the stretch of a heavy atom's bond to one of its light atoms can be several times too low. The layer's copies are spectators, and whatever the equation names is added to them. Every structure has that same count, which stay whole on the slab but are arranged anew, and its energy is taken against the layer alone, as its own search arranged it, which needn't be the lowest way. What is added can squeeze the spectators into the rest of a small cell, which can cost more than on a wide face at this coverage. Only a metal atom that is added, bare or in a complex, may bond to spectators, and not if one of its ligands is their like. Any other bond to one counts as another species, and so as another step. Whether such a layer would form, or last at a process's temperature, isn't tested here.", "the_layer_alone_in_rev-vdW-DF2": {"copies_by_their_bonds": {"C to 1 Si": 8}}, "known_errors": ["Against 9 binding energies of H, O and small molecules on Ru, Rh and Ir, derived from measurements, the mean absolute error was 0.33 eV (29% of the mean size) in rev-vdW-DF2, 0.49 (43%) in r²SCAN+rVV10, 0.33 (29%) in optB88-vdW and 0.29 (25%) in RPBE. In rev-vdW-DF2, all of them were too strong. RPBE's error is mostly that of NH₃ and two alkanes, which it binds too weakly or not at all. In rev-vdW-DF2, 7 differences between them of over 0.2 eV (0.61 on average) were 25% off, and 100% had the right sign. So rev-vdW-DF2 missed our pass mark (0.2 eV and 25%, with differences under 50% off and 85% right in sign). Trends between faces are barely tested. No measured case had a halogen, a precursor or a large ligand, or was on Mo or a compound.", "In all 26 whole reactions that were checked against tabulated enthalpies (of metal halides, carbonyls and RuO₄), all four methods put the way from the gaseous precursor to the film too far uphill, by a mean 1.6 to 1.9 eV a molecule (47% to 57% of the mean size). Their spread doesn't show this error, and how it's shared among the steps is unknown.", "That check is of clean faces. Among spectators only two values were checked, water's binding among O on Ru and CO's barrier to burning among O on Rh (with 0.44 of a layer, against the measured 0.5), and the mean absolute error was 0.18 eV (20% of the mean size) in rev-vdW-DF2, 0.33 (37%) in r²SCAN+rVV10, 0.18 (21%) in optB88-vdW and 0.27 (30%) in RPBE. These are too few for a pass.", "A lower arrangement may exist. A fragment that is no step's reactant has seldom had such a start.", "Of 161 random states and tops on covered faces, a search twice as long from another seed found one lower by over 0.1 eV for 29 (18%), by 1.12 eV at most, and only a higher one for 25. It found one for 1 of the 2 that had none.", "In 14 random cases with no spin in the narrower cells, VASP's r²SCAN+rVV10 gave the saddles' heights over their two ends within 0.008 eV of this program's on average (1.0% of their mean size), and 0.04 eV at worst."], "search": "The learned potential PET-MAD relaxed 56 starts, and then 32 changes to the lowest. The starts brought the free molecule down onto the layer or into a hole in it, or took its poses from the clean face, so a lower form may lie behind a barrier. Some were set aside, as one of the slab's atoms left its site (1 start). Another learned potential relaxed the lowest again. DFT relaxed 5 of the proposed structures.", "reaction": "Ni(tmeda)Cl2(g) → Ni(tmeda)Cl2*", "its_energy_eV": {"covered": {"rev-vdW-DF2": -0.61, "r²SCAN+rVV10": -0.09, "optB88-vdW": -0.82, "RPBE": 0.67, "range": "1.49 eV, 272% of their mean size (0.73 eV without RPBE)", "signs": "differ, but only by RPBE's"}, "clean": {"rev-vdW-DF2": -2.21, "r²SCAN+rVV10": -2.18, "optB88-vdW": -2.35, "RPBE": -0.49}}, "rise_from_the_clean_face_eV": {"rev-vdW-DF2": 1.6, "r²SCAN+rVV10": 2.09, "optB88-vdW": 1.53, "RPBE": 1.16, "range": "0.93 eV, 58% of their mean size (0.56 eV without RPBE)", "signs": "agree"}, "in_rev-vdW-DF2": {"bonded": "no bond to the slab", "bonded_on_the_clean_face": "Ni to 1 Si; Cl to 1 Si (×2)", "bonds_to_the_slab_Å": "none, and the nearest contact is 3.15 Å", "own_bonds_Å": {"Ni1–N6": 2.02, "C2–N6": 1.48, "N6–C7": 1.48, "N6–C11": 1.49, "C11–C14": 1.51, "Ni1–N17": 2.0, "C14–N17": 1.49, "N17–C18": 1.49, "N17–C22": 1.48, "Ni1–Cl26": 2.17, "Ni1–Cl27": 2.18}, "bader_charge_e": -0.1, "bader_charges_e": {"Ni1": 0.7, "C2": 0.29, "N6": -0.91, "C7": 0.29, "C11": 0.31, "C14": 0.31, "N17": -0.91, "C18": 0.29, "C22": 0.29, "Cl26": -0.57, "Cl27": -0.54}, "work_function_eV": {"the_layer_alone": 4.12, "with_it": 2.64}, "wavenumbers_cm-1": "25 30 33 46 52 56 85 100 148 186 193 198 207 220 232 243 259 283 290 294 297 336 353 390 405 438 445 473 489 591 757 789 928 936 973 983 993 1032 1043 1074 1080 1107 1146 1171 1193 1222 1229 1262 1266 1330 1366 1376 1382 1405 1413 1417 1418 1431 1437 1439 1442 1449 1450 1461 1464 2892 2896 2902 2907 2911 2920 2987 3006 3015 3018 3022 3024 3057 3066 3077 3087", "to_the_nearest_spectators_Å": ["H19–H(l) 2.26", "Cl27–H(l) 2.56", "Cl27–H(l) 2.68"], "structure_Å": "Ni1 0.00 0.00 4.74; C2 -1.12 1.04 7.13; H3 -0.60 1.96 6.85; H4 -1.28 1.02 8.23; H5 -2.08 1.00 6.60; N6 -0.32 -0.14 6.73; C7 -1.03 -1.37 7.14; H8 -2.02 -1.38 6.68; H9 -0.47 -2.25 6.79; H10 -1.12 -1.40 8.24; C11 1.02 -0.12 7.38; H12 0.93 0.19 8.44; H13 1.41 -1.14 7.36; C14 1.92 0.81 6.61; H15 2.96 0.78 7.01; H16 1.57 1.85 6.69; N17 1.90 0.44 5.17; C18 2.72 -0.78 4.94; H19 2.69 -1.01 3.87; H20 3.77 -0.60 5.24; H21 2.31 -1.63 5.49; C22 2.50 1.56 4.40; H23 2.52 1.30 3.34; H24 3.52 1.76 4.76; H25 1.88 2.46 4.53; Cl26 -2.09 -0.41 4.34; Cl27 0.38 0.08 2.59; H(l) 3.44 -0.29 1.86; H(l) 1.69 -2.08 2.19; H(l) 0.28 2.74 2.34"}, "notes": ["Each method takes the free molecule at its own lowest spin, with 0 unpaired electrons in rev-vdW-DF2, but 2 in r²SCAN+rVV10 and 2 in RPBE. On the surface they all began from rev-vdW-DF2's spin, so one that favours another may bind it too weakly, by up to several tenths of an eV.", "Ni(tmeda)Cl2* is bound differently on the clean face (Ni to 1 Si; Cl to 1 Si (×2)), so the two faces' values are of unlike states."], "doubts": ["Some of these results are doubtful; see the notes after them."], "notes_on_the_results": {"doubts": ["On PET-MAD 17 of 112 starts of Ni(tmeda)Cl2* on the clean face broke up, so it may split as it lands. Its state is only the lowest that stayed whole."]}, "run_times": ["a search for a fragment's layers with the learned potential PET-MAD (200 atoms): 7,613 s on 16 vCPUs (AMD EPYC).", "anneals by molecular dynamics, and relaxations with a learned potential, and not DFT (152 atoms): 76 s on one shared H100.", "relaxations with a learned potential, and not DFT, 2 runs (152 to 179 atoms): 1 to 2 s each on one shared H100.", "rev-vdW-DF2 relaxation of a slab in our DFT code, 9 runs (152 to 179 atoms): 184 to 917 s each on 16 vCPUs (AMD EPYC, Intel Xeon).", "rev-vdW-DF2 single point on a slab in our DFT code, with a search for lower electronic states, 3 runs (152 atoms): 53 to 969 s each on 16 vCPUs (AMD EPYC, Intel Xeon).", "a search for a fragment's poses with the learned potential PET-MAD (147 atoms): 1,884 s on 16 vCPUs (AMD EPYC).", "a search for a fragment's poses among spectators with the learned potential PET-MAD (179 atoms): 1,091 s on 16 vCPUs (Intel Xeon).", "r²SCAN+rVV10 single point on a slab in our DFT code, with a search for lower electronic states, 2 runs (152 to 179 atoms): 402 to 875 s each on 16 vCPUs (Intel Xeon).", "optB88-vdW single point on a slab in our DFT code, with a search for lower electronic states, 2 runs (152 to 179 atoms): 94 to 119 s each on 16 vCPUs (AMD EPYC).", "RPBE single point on a slab in our DFT code, with a search for lower electronic states, 2 runs (152 to 179 atoms): 92 to 166 s each on 16 vCPUs (AMD EPYC, Intel Xeon).", "a run of our DFT code that needed more memory (179 atoms): 759 s on 16 vCPUs (AMD EPYC).", "rev-vdW-DF2 single point on a slab in our DFT code, with a search for lower electronic states (179 atoms): 364 s on 32 vCPUs (AMD EPYC).", "rev-vdW-DF2 force constants of an adsorbate by finite differences in our DFT code, 5 runs (179 atoms): 1,140 to 4,349 s each on 16 vCPUs (AMD EPYC, Intel Xeon)."]}